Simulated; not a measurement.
{"formula": "Ni9CuSn2", "space_group": "P4/mmm", "property": "Bader charges", "method": {"name": "r²SCAN, with Bader's analysis of the density", "program": "our DFT code", "known_error": "In our tests on over 100 crystals, our DFT code's and VASP's mean charges of an element differed by 0.01 e in the median, and by about 0.3 e at most, in perchlorates, where our DFT code's match a calculation with all the electrons."}, "notes": ["Sites are numbered by element in the order of the structure's list, and are given only where an element's atoms differ by 0.05 e or more.", "A Bader charge is not an oxidation state: in a salt it's usually smaller, and in an alloy it also counts how the atoms share the space.", "Our own script averages the atoms' charges, and gives any maximum of the density on a bond between two like atoms of a non-metal or metalloid to those atoms.", "Electrons between the atoms, as in an electride, count as an atom's unless the density has a maximum there.", "The values leave out spin–orbit coupling.", "The remaining notes are on the crystal's structure and ground state.", "r²SCAN can give a metal moments that are too large, or that the real one lacks, and can choose the wrong order."], "caution": "The crystal's structure or ground state is in some doubt; see the notes after the results.", "values": {"mean_charges_e": {"Ni": -0.13, "Cu": 0.03, "Sn": 0.57}, "charges_of_unlike_sites_e": {"Ni1": -0.01, "Ni2": -0.18, "Ni3": -0.2, "Ni4": -0.1}, "mean_basin_volumes_Å3": {"Ni": 11.5, "Cu": 10.7, "Sn": 14.7}}, "structure": {"cell": {"a": 3.654, "c": 10.75}, "sites": [["Ni", "1a", 0, 0, 0], ["Ni", "2e", 0, 0.5, 0.5], ["Ni", "2g", 0, 0, 0.3289], ["Ni", "4i", 0, 0.5, 0.1528], ["Cu", "1c", 0.5, 0.5, 0], ["Sn", "2h", 0.5, 0.5, 0.3248]], "relaxed_in": "r²SCAN", "starting_structure": "a calculated one from the Alexandria database"}, "ground_state": {"method": "r²SCAN", "program": "our DFT code", "energy_above_hull_meV_per_atom": 45, "magnetic_order": "ferromagnetic", "kind_of_order_is_decided_in_this_method": false}, "notes_on_the_results": {"notes": ["The remaining notes are on the crystal's structure and ground state.", "The magnetic order is undecided, since the lowest states are too close to rank with confidence."]}, "run_times": {"this_property": ["Our DFT code, r²SCAN single point with Bader charges (12 atoms, 784 k-points, spin-polarised): 55 s on 16 vCPUs (AMD EPYC)."]}}